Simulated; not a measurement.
{"formula": "Rb3Dy2YS6", "space_group": "C2/m", "property": "effective masses", "method": {"name": "r²SCAN+rVV10 without spin–orbit coupling or phonons, as the bare bands' conductivity masses, averaged over each edge's carriers at 300 K", "program": "Our DFT code and BoltzTraP2 26.3.1", "known_error": "We have no test with 4f electrons in the core, and in our tests against HSE06 with spin–orbit coupling, r²SCAN's mean masses were 8% off for the electrons of 12 semiconductors and 13% off for the holes of nine, which were mostly too light."}, "notes": ["A carrier's mass is the harmonic mean over directions.", "The distance to the next band is the least at one k-point, among the states within 0.1 eV of the edge.", "Real 4f levels, which are left out, can lie within the gap, and then take the place of a band edge.", "Spin–orbit coupling splits a degenerate valence top, and can make the holes' density-of-states mass lighter.", "Coordinates of k are in the reciprocal axes of the conventional cell.", "The remaining notes are on the crystal's structure and ground state.", "Dy is calculated as trivalent, with its 4f electrons held in the core, so their moment and levels are left out. Its PAW file is pslibrary's, regenerated with an added f projector that was set by agreement with VASP.", "The gap in r²SCAN+rVV10 is usually too narrow, but the 4f levels that are left out, above all Pr's and Tb's, can really lie inside a wide gap, and make the real one narrower still."], "structure": {"cell": {"a": 6.997, "b": 12.12, "c": 7.959, "beta": 107.04}, "sites": [["Rb", "2a", 0, 0, 0], ["Rb", "4g", 0, 0.3334, 0], ["Dy", "4h", 0, 0.1667, 0.5], ["Y", "2d", 0, 0.5, 0.5], ["S", "4i", 0.2308, 0, 0.6938], ["S", "8j", 0.2315, 0.3331, 0.6938]], "relaxed_in": "r²SCAN+rVV10", "starting_structure": "a calculated one from the Alexandria database"}, "values": {"electron_mass_mₑ": 0.54, "electron_masses_by_direction_mₑ": {"along a": 0.49, "along b": 0.49, "normal to the ab plane": 0.67}, "electron_density_of_states_mass_mₑ": 1.3, "effective_density_of_conduction_states_at_300_K_per_cm3": 3.9e+19, "conduction_bottom_at": "zone-boundary point k = (0.5, 0.5, −0.5)", "distance_to_the_next_conduction_band_eV": 0.49, "hole_mass_mₑ": 0.92, "hole_masses_by_direction_mₑ": {"along b": 0.66, "along a": 0.66, "normal to the ab plane": 4.5}, "hole_density_of_states_mass_mₑ": 1.8, "effective_density_of_valence_states_at_300_K_per_cm3": 5.9e+19, "valence_top_at": "Γ", "distance_to_the_next_valence_band_eV": 0.0}, "ground_state": {"method": "r²SCAN+rVV10", "program": "our DFT code", "energy_above_hull_meV_per_atom": 0, "magnetic_order_without_4f_moments": "none"}, "notes_on_the_results": {"notes": ["Two bands meet at the valence top, to within 5 meV."]}, "run_times": {"this_property": ["Our DFT code, r²SCAN+rVV10 single point with band energies, 6 runs (12 atoms, 30 k-points): from 8 s (bands at 55 k-points) to 41 s (bands at 320 k-points) on 16 vCPUs (Intel Xeon), summing to 2.0 min.", "BoltzTraP2, band interpolation and Boltzmann transport (12 atoms, 6 bands, 668 irreducible k-points): 41 s on 4 vCPUs (AMD EPYC).", "Together these used 34 vCPU-minutes."]}}